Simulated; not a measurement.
{"formula": "Ca2Pt5P2", "space_group": "P4/mmm", "property": "optical response and colour of a metal", "method": {"name": "r²SCAN", "program": "dft", "known_error": "In our tests on 21 metals, its reflectance near 633 nm missed the measured one by 4 percentage points in the median, but by 19 to 28 in copper, TiN and AuAl₂, and in an earlier test by 38 in VN."}, "notes": ["The spectrum is that of independent particles, without local fields or spin–orbit coupling. The free electrons' damping isn't calculated, but taken as 0.1 eV. The transitions between bands are smeared by 0.1 eV, and their lifetimes, which would smooth peaks and dips, are left out.", "A reflectance is a flat surface's at normal incidence, and the colour is that of its mirror reflection in daylight. They and ε are means over polarisations. The film is free-standing and has that mean ε, and the sunlight is AM1.5G. The sphere is far smaller than the wavelength, and a value for a range is a mean over photon energy.", "The lowest plasmon is taken as the first energy at which ε₁ rises through zero with an ε₂ under 2, or under 5 if that zero is sharp. The strongest peak of energy loss can lie far higher. Over 8 eV ε₁ often grazes zero, so the plasmon can be many eV wide, and another zero could have counted. Its energy hasn't been tested against measurement."], "values": {"unscreened_plasma_energy_of_free_electrons_eV": 2.75, "least_unscreened_plasma_energy_over_polarisations_eV": 2.62, "polarisation_of_plasmon_and_onset": "none, as they are those of the mean ε", "lowest_plasmon_eV": 13.97, "interband_onset_eV": null, "reflectance_percent": {"450 nm": 52, "550 nm": 65, "633 nm": 65, "650 nm": 65}, "permittivity_at_633_nm": {"ε1": -7.6, "ε2": 30}, "interband_ε2": {"0.5 eV": 30, "0.75 eV": 43, "1 eV": 42, "1.25 eV": 36, "1.5 eV": 39, "2 eV": 29, "3 eV": 13, "5 eV": 6.4}, "plasmonic_quality_−ε1/ε2_at_633_nm": 0.25, "colour_CIELAB": {"L*": 84, "a*": -3, "b*": 10, "C*": 10}, "sunlight_absorbed_by_an_opaque_piece_percent": 39, "daylight_through_a_10_nm_film_percent": 19, "width_of_hyperbolic_range_eV": 0.0, "absorption_of_a_small_sphere_in_water_um2_per_um3": {"400 to 700 nm": 16, "700 to 1350 nm": 3.1}, "mean_interband_ε2_from_800_to_2500_nm": 39}, "structure": {"cell": {"a": 4.14, "c": 8.719}, "sites": [["Ca", "1a", 0, 0, 0], ["Ca", "1b", 0, 0, 0.5], ["Pt", "1c", 0.5, 0.5, 0], ["Pt", "4i", 0, 0.5, 0.2383], ["P", "2h", 0.5, 0.5, 0.3729]], "relaxed_in": "r²SCAN", "starting_structure": "a calculated one from the Alexandria database"}, "ground_state": {"method": "r²SCAN", "program": "dft", "energy_above_hull_meV_per_atom": 86, "magnetic_order": "none"}, "notes_on_the_results": {"notes": ["The free electrons' plasma energy is 2.75 eV (2.8 across c and 2.6 along c). The mean ε₁ first rises through zero at 0.37 eV, but with an ε₂ of 41 that is too damped to count as a plasmon. The lowest zero that is sharp, or has little loss, is the plasmon at 13.97 eV.", "Up to 8 eV, the mean ε₂ of the transitions between bands has local peaks of 43 at 0.8 eV and 44 at 1.6 eV. It is already over 1 at 0.3 eV, the lowest energy that is looked at, so no onset is given. A clear window, in which it stays under 1 just above the plasmon, is looked for only where the plasmon lies under 5 eV.", "At 633 nm, depending on the polarisation, it reflects 66% across c and 61% along c, a contrast of 5 points.", "The absorption of a small sphere of it in water has no strong, clear peak between 0.5 and 5 eV, but rises to 62 μm² per μm³ by 5 eV. The sphere's plasmon needs ε₁ near −3.5 and a small ε₂.", "From 7.57 eV to 8 eV, the highest that is looked at, ε₁ is negative for one polarisation and positive for another, and that is the widest of several such stretches. But to count as hyperbolic it has to be larger in size than ε₂ in both, and no such range is 0.05 eV wide. Within that stretch it comes nearest at 7.64 eV, where ε is −0.14 + 5.8i across c and 1.2 + 6.4i along c."]}, "run_times": {"this_property": ["r²SCAN single point with independent-particle optics (9 atoms, 384 k-points, 192-point k-mesh for the optics, 142 bands, k·p interpolation between the k-points): 67 s on 4 vCPUs (AMD EPYC)."]}}